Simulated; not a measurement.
{"formula": "BiO2", "space_group": "I4/m", "property": "band gap", "method": {"name": "HSE06, without phonons or spin–orbit coupling, but for the values that name the coupling", "program": "dft", "known_error": "In our tests HSE06 closed several narrow gaps, of up to 0.3 eV, and an optical one of 0.75 eV. A zero can also be false where the real crystal has a lower symmetry."}, "notes": ["The calculation keeps the crystal's symmetry, so it could miss a gap that needs orbitals or charges to order, or atoms to pair."], "caution": "The crystal's structure or ground state is in some doubt; see the notes after the results.", "structure": {"cell": {"a": 11.593, "c": 3.546}, "sites": [["Bi", "8h", 0.1571, 0.3448, 0], ["O", "8h", 0.0319, 0.665, 0], ["O", "8h", 0.2729, 0.6623, 0]], "relaxed_in": "r²SCAN", "starting_structure": "a calculated one from the Materials Project"}, "values": {"band_gap_eV": 0.0, "band_gap_with_spin_orbit_eV": 0.0}, "measured": ["Measured on Bi2O4 (monoclinic, C2/c): optical gap 2.0 eV (powder, UV-Vis diffuse reflectance)."], "ground_state": {"method": "r²SCAN", "program": "dft", "energy_above_hull_meV_per_atom": 198, "band_gap_eV": 0.0, "band_gap_with_spin_orbit_eV": 0.0, "magnetic_order": "none"}, "notes_on_the_results": {"notes": ["When HSE06 is made self-consistent with spin–orbit coupling, there is still no gap.", "The remaining notes are on the crystal's structure and ground state.", "Another structure of this formula, a measured one (COD 9009765) in space group C2/c, lies 198 meV per atom below the crystal.", "By the formula's charges, its Bi has a partly filled s shell, so in the real crystal those ions may split into two valences and open a gap. In our tests BaBiO₃, SrBiO₃ and BiO₂ were metals with one Bi site, but had gaps in lower forms with two."]}, "run_times": {"this_property": ["HSE06 single point with band energies (12 atoms, 81 k-points, bands at 7 k-points): 28 s on 16 vCPUs (AMD EPYC).", "r²SCAN+SOC single point with band energies (12 atoms, 135 k-points, with a search for the band edges over many further k-points): 21 s on 16 vCPUs (AMD EPYC).", "HSE06+SOC single point with band energies (12 atoms, 81 k-points, bands at 2 k-points): 1.8 min on 32 vCPUs (AMD EPYC).", "Together these used 71 vCPU-minutes."]}}